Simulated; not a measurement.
{"formula": "Ca2TiSn2O8", "space_group": "C2/m", "property": "band gap", "method": {"name": "HSE06, without phonons or spin–orbit coupling, but for the values that name the coupling", "program": "dft"}, "notes": ["HSE06's band edges were sought on its k-mesh, at points where the ground state's bands lie at or near their edges, and where its own levels pointed to a narrower gap. So a place that symmetry doesn't fix is usually taken from those bands, and is only rough.", "The change that spin–orbit coupling makes to the gap is from HSE06 made self-consistent with it.", "Coordinates of k are in the reciprocal axes of the conventional cell."], "structure": {"cell": {"a": 11.23, "b": 6.349, "c": 5.152, "beta": 109.79}, "sites": [["Ca", "4i", 0.2783, 0, 0.8528], ["Ti", "2a", 0, 0, 0], ["Sn", "4h", 0, 0.2609, 0.5], ["O", "4i", 0.1, 0, 0.4041], ["O", "4i", 0.3892, 0, 0.5514], ["O", "8j", 0.1064, 0.2138, 0.9076]], "relaxed_in": "r²SCAN", "starting_structure": "a calculated one from the Open Quantum Materials Database"}, "values": {"band_gap_eV": 4.19, "gap_type": "indirect", "valence_top_at": "near k = (1, 0.15, 0)", "conduction_bottom_at": "Γ", "least_direct_gap_eV": 4.43, "least_direct_gap_at": "Γ", "band_gap_with_spin_orbit_eV": 4.19, "least_direct_gap_with_spin_orbit_eV": 4.43}, "ground_state": {"method": "r²SCAN", "program": "dft", "energy_above_hull_meV_per_atom": 63, "band_gap_eV": 3.05, "band_gap_with_spin_orbit_eV": 3.05, "magnetic_order": "none"}, "notes_on_the_results": {"on_the_method": {"known_error": "In our tests on 35 oxides of early transition metals to which it gave over 4 eV, HSE06's gap was always wider than the measured one, mostly an edge of absorption, by 1.0 eV on average."}}, "run_times": {"this_property": ["HSE06 single point with band energies, 2 runs (13 atoms): 12 s (30 k-points, bands at 1 k-point) and 19 s (32 k-points, bands at 9 k-points) on 16 vCPUs (AMD EPYC).", "HSE06+SOC single point with band energies (13 atoms, 30 k-points, bands at 1 k-point): 1.8 min on 16 vCPUs (AMD EPYC).", "Together these used 36 vCPU-minutes."]}}